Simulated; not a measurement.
{"title": "Later ligand exchange, on amorphous Ta₂O₅ with 4.7 OH per nm²: first AlMe₃ monomer binds at O–H and loses Me as CH₄; and in this step the grafted group loses Me as CH₄ to another O–H", "sort": "later ligand exchange", "process": "Steps of this sort occur in a precursor's half-cycle of atomic layer deposition. These molecules and this surface are one of many combinations that were calculated for comparison, and need not be a working process.", "equation": "O–H* + O–AlMe₂* → (O)₂AlMe* + CH₄", "notation": "A star marks what is bound to the surface. The atoms before a grafted atom count the surface's hydrogens that its ligands have taken, and it may be bonded to more. Me is methyl.", "surface": "amorphous Ta₂O₅ with 4.7 OH per nm², carrying the product of O–H* + AlMe₃ → O–AlMe₂* + CH₄. Its Al atom is bonded to one O and one OH of the face's own", "molecules": ["AlMe₃, trimethylaluminium (TMA)", "CH₄, methane"], "series": [{"series": "on several surfaces: first AlMe₃ monomer binds at X–H and loses Me as CH₄; and in this step the grafted group loses Me as CH₄ to another X–H", "what_changes": "the surface", "here": "amorphous Ta₂O₅ with 4.7 OH per nm²"}, {"series": "on amorphous Ta₂O₅ with 4.7 OH per nm²: first AlL₃ binds at O–H and loses L as HL; and in this step the grafted group loses L as HL to another O–H", "what_changes": "the ligand L", "here": "Me"}, {"series": "on amorphous Ta₂O₅ with 4.7 OH per nm²: first a precursor of Al binds at O–H and loses Me as CH₄; and in this step the grafted group loses Me as CH₄ to another O–H", "what_changes": "the rest of the precursor", "here": "AlMe₃ monomer"}, {"series": "on amorphous Ta₂O₅ with 4.7 OH per nm²: AlMe₃ monomer loses one Me after another, the first as it arrives from the gas", "what_changes": "the number of ligands already lost", "here": 1}], "method": {"slab": "The slab was cut from a glass that the learned potential PET-MAD-S 1.6 quenched from the melt, and that r²SCAN+rVV10 relaxed to zero stress. Its lower part is held, and carries three split water molecules. That potential placed the water, and annealed the slab, and r²SCAN+rVV10 then chose among several forms. This is one patch of 1.3 nm² of one glass, whose sites differ from each other and from other patches'. For this record DFT relaxed all but the 49 held atoms of the slab's 110 (AlTa₂₄C₂H₁₇O₆₆), in a periodic cell of 11.13 by 11.42 Å at 92° (1.27 nm²) that is 27.5 Å high.", "dft": "Plane-wave PAW DFT in our DFT code, with a cutoff of 540 eV (around which the plane waves fade out), the Γ point alone, Gaussian smearing of 0.01 eV and a dipole correction. Each gas is one molecule in a box, at the same cutoff. Structures were converged on r²SCAN+rVV10's own forces, to 0.03 eV/Å unless a doubt says otherwise, by our optimiser, in which a learned potential only chooses the next point. Each energy is then a single point with a search for lower electronic states, magnetic ones included. The values in HSE06-D3(BJ), rev-vdW-DF2, RPBE and ωB97M-V are such single points on r²SCAN+rVV10's structures, and not those methods' own minima or saddles. RPBE has no dispersion term, so can put a state that dispersion binds, as it does a large adsorbed molecule, far too high.", "search": "Paths were searched with the potential PET-MAD (PET-MAD-S 1.6, learned from r²SCAN without spin), with D3(BJ) added. From 8 choices of reacting atoms it relaxed 201 poses with the bonds half made, tried to climb from 32 of them to saddles, and drove the bonds from 20 other starts, and found 52 paths, repeats included. The choices were of these sorts: at an OH bonded to one Al and one Ta, with that group's own hydrogen; at an OH bonded to two Ta, with that group's own hydrogen; at an O atom bonded to two Ta, with the proton of a neighbour, an OH bonded to two Ta. A second learned potential made 162 further searches for saddles. 10 of the lowest paths were then tried in DFT. The record gives one that runs downhill from the gas if there is one, and otherwise the lowest, preferring those without side reactions. Each saddle has a negative curvature in DFT, and was followed down on both sides. A lower path, or another reaction altogether, may exist.", "zero_point_terms": "They are harmonic, from the vibrations of 13 atoms at and around the reacting bonds, with all the others held. Each is for r²SCAN+rVV10's own states, and needn't suit a method whose value is between others.", "warnings": "The optimiser's points go through the program's interface for dynamics, which can warn of a trajectory's energy whenever the search jumps to an unrelated structure. A real change of electronic state at a given structure shows against its single point, and is then listed as a doubt."}, "known_errors": ["This sort of step missed our check against measurements. Against 4 measured apparent activation energies, of silanes with silica's OH and of water with Al–CH₃, with zero-point terms added, r²SCAN+rVV10 was off by 0.27 eV on average (31% of their mean size), and too low in 2. On the same structures the error was 0.26 eV (30%) in HSE06-D3(BJ), 0.28 eV (33%) in rev-vdW-DF2, 0.48 eV (56%) in RPBE. Of 5 differences over 0.3 eV between those cases, r²SCAN+rVV10 had the right sign in 3, and was off by 0.45 eV (55%) on average. One reference was measured in supercritical CO₂, and one is our slope through two measured rates. No barrier of a metal precursor, or on a nitride, was checked. As a rough test of energies, one molecule's ligand exchanges in r²SCAN+rVV10 released this share of a whole cycle's measured heat, which includes the film's condensation: 72% for Al₂O₃.", "In 97 random steps of this kind, searched with one potential, a second search with twice the tries found a path more than 0.1 eV lower, or one with no barrier, in 16, where barriers averaged 0.9 eV. Three slower ones hadn't ended, and neither search can find a mechanism that wasn't among its routes.", "On our structures, mostly of non-metals, VASP's single points repeated 133 of r²SCAN+rVV10's barriers to 0.008 eV on average (1% of their mean size), and 159 reaction energies to 0.012 eV (1%). A finer k-mesh moved such values by under 0.01 eV on average (under 1%), and by 0.17 eV at most.", "Energies are electronic ones, extrapolated to no smearing, with no zero-point, thermal or entropy terms and no spin–orbit coupling. They hold for this slab and coverage, and the slab's size wasn't varied for this case."], "reacting_bonds": {"site_and_mechanism": "at an OH bonded to one Al and one Ta, with that group's own hydrogen", "bonds_to_form": ["H100–C107"], "bonds_to_break": ["O97–H100", "Al102–C107"]}, "outcome": "One saddle was found on the path.", "values": [{"quantity": "barrier", "definition": "The energy of the saddle less that of the surface before the step. The path itself starts 0.04 eV above the latter, and no barrier between those two was calculated.", "eV": {"r²SCAN+rVV10": 0.96, "HSE06-D3(BJ)": 1.04, "rev-vdW-DF2": 0.95, "RPBE": 1.03, "ωB97M-V": 1.17}, "agreement": "The slab's 4 methods with dispersion span 0.22 eV, or 23% of r²SCAN+rVV10's value.", "zero_point_term_to_add_eV": {"r²SCAN+rVV10": -0.09}}, {"quantity": "reverse barrier", "definition": "The energy of the saddle less that of the path's end.", "eV": {"r²SCAN+rVV10": 1.26, "HSE06-D3(BJ)": 1.26, "rev-vdW-DF2": 1.27, "RPBE": 1.39, "ωB97M-V": 1.44}, "agreement": "The slab's 4 methods with dispersion span 0.18 eV, or 14% of r²SCAN+rVV10's value.", "zero_point_term_to_add_eV": {"r²SCAN+rVV10": -0.11}}, {"quantity": "reaction energy", "definition": "The energy of the products apart less that of the surface before the step. It's negative where the step releases energy. The surface after was relaxed from this path's end, and may not be in its lowest form.", "eV": {"r²SCAN+rVV10": -0.05, "HSE06-D3(BJ)": 0.04, "rev-vdW-DF2": -0.13, "RPBE": -0.45, "ωB97M-V": -0.02}, "agreement": "The slab's 4 methods with dispersion disagree on the sign, and span 0.17 eV. RPBE, without dispersion, has the same sign as r²SCAN+rVV10.", "zero_point_term_to_add_eV": {"r²SCAN+rVV10": -0.02}}, {"quantity": "reaction energy to the lowest product found", "definition": "The same equation's energy, to the lowest product of a separate search over sites and conformers, which a learned potential proposed and DFT relaxed. No path to that product was calculated. This case's series take this value. Its route or site, before it relaxed: at an O atom bonded to two Ta, with the proton of a neighbour, an OH bonded to two Ta. In it O64 is bonded to Ta57, Al102 and Ta83; O84 is bonded to Ta83 and Ta77; Al102 is bonded to O99, O97, O64 and C107.", "eV": {"r²SCAN+rVV10": -0.85, "HSE06-D3(BJ)": -0.75, "rev-vdW-DF2": -0.85, "RPBE": -1.05, "ωB97M-V": -0.77}, "agreement": "The slab's 4 methods with dispersion agree on the sign, and span 0.10 eV, or 12% of r²SCAN+rVV10's value. RPBE, without dispersion, has the same sign as r²SCAN+rVV10."}, {"quantity": "reaction energy before anything leaves", "definition": "The energy of the path's end less that of the surface before the step.", "eV": {"r²SCAN+rVV10": -0.3, "HSE06-D3(BJ)": -0.22, "rev-vdW-DF2": -0.31, "RPBE": -0.36, "ωB97M-V": -0.28}, "agreement": "The slab's 4 methods with dispersion agree on the sign, and span 0.09 eV, or 30% of r²SCAN+rVV10's value. RPBE, without dispersion, has the same sign as r²SCAN+rVV10.", "zero_point_term_to_add_eV": {"r²SCAN+rVV10": 0.02}}, {"quantity": "desorption energy of what leaves", "definition": "The energy of the products apart less that of the path's end. It includes the surface's relaxation afterwards, and no barrier to it was searched for.", "eV": {"r²SCAN+rVV10": 0.26, "HSE06-D3(BJ)": 0.27, "rev-vdW-DF2": 0.18, "RPBE": -0.09, "ωB97M-V": 0.25}, "agreement": "The slab's 4 methods with dispersion agree on the sign, and span 0.09 eV, or 35% of r²SCAN+rVV10's value. RPBE, without dispersion, has the opposite sign to r²SCAN+rVV10.", "zero_point_term_to_add_eV": {"r²SCAN+rVV10": -0.04}}], "rate_constants": {"about": "log₁₀ of rates in s⁻¹ over one saddle at one site, by harmonic transition-state theory. Each takes its method's energies, and r²SCAN+rVV10's quantum vibrations of the atoms that the zero-point terms cover, with those under 50 cm⁻¹ raised to that. The spread is that of the methods with dispersion. It isn't the whole error, since tunnelling, other paths, anharmonic motion and the other atoms' entropy are left out. None is given where a barrier is too low for the theory, or from a molecule that the method binds by under 3kT. They haven't been checked against measurements, and aren't rates of growth or etching.", "tables": [{"of": "From the surface before the step over the saddle.", "rates": [{"celsius": 100, "log10_per_second": {"r²SCAN+rVV10": 0.4, "HSE06-D3(BJ)": -0.7, "rev-vdW-DF2": 0.5, "RPBE": -0.5, "ωB97M-V": -2.4}, "spread_in_decades": 2.9}, {"celsius": 200, "log10_per_second": {"r²SCAN+rVV10": 2.9, "HSE06-D3(BJ)": 2.1, "rev-vdW-DF2": 3.0, "RPBE": 2.2, "ωB97M-V": 0.7}, "spread_in_decades": 2.3}, {"celsius": 300, "log10_per_second": {"r²SCAN+rVV10": 4.5, "HSE06-D3(BJ)": 3.8, "rev-vdW-DF2": 4.6, "RPBE": 3.9, "ωB97M-V": 2.7}, "spread_in_decades": 1.9}, {"celsius": 400, "log10_per_second": {"r²SCAN+rVV10": 5.7, "HSE06-D3(BJ)": 5.1, "rev-vdW-DF2": 5.7, "RPBE": 5.1, "ωB97M-V": 4.1}, "spread_in_decades": 1.6}]}, {"of": "Backwards from the path's end over the saddle. The molecule can desorb instead, so this doesn't rank gases by how readily they react.", "rates": [{"celsius": 100, "log10_per_second": {"r²SCAN+rVV10": -4.4, "HSE06-D3(BJ)": -4.5, "rev-vdW-DF2": -4.5, "RPBE": null, "ωB97M-V": -6.9}, "spread_in_decades": 2.5}, {"celsius": 200, "log10_per_second": {"r²SCAN+rVV10": -1.2, "HSE06-D3(BJ)": -1.2, "rev-vdW-DF2": -1.3, "RPBE": null, "ωB97M-V": -3.2}, "spread_in_decades": 2.0}, {"celsius": 300, "log10_per_second": {"r²SCAN+rVV10": 0.9, "HSE06-D3(BJ)": 0.9, "rev-vdW-DF2": null, "RPBE": null, "ωB97M-V": -0.7}}, {"celsius": 400, "log10_per_second": {"r²SCAN+rVV10": 2.4, "HSE06-D3(BJ)": 2.4, "rev-vdW-DF2": null, "RPBE": null, "ωB97M-V": 1.0}}]}]}, "states": {"about": "All of these are r²SCAN+rVV10's, unless a key names another method. An atom's number is its place in the cell, and a bonded neighbour is any atom within about 1.3 times the sum of the covalent radii, which at a saddle can be a mere contact. Energies count from the surface before the step, with any arriving gas far away. An imaginary wavenumber is from DFT's curvature along a direction that the optimiser's model gave, so its size is a lower limit. Stiff vibrations are the harmonic ones above 1300 cm⁻¹, of the atoms around the reacting bonds alone. A slab's gap and edges are those of the whole thin slab at its k-points, surface states and underside included, so they aren't the material's own. Where a molecule has no bound empty level, its LUMO is a state of its box. The dipole is the whole cell's, and is positive where its positive end is on top.", "in_order": [{"state": "the surface before the step", "is": "a minimum", "energy_eV": 0.0, "lengths_Å": {"H100–C107": 3.72, "O97–H100": 0.96, "Al102–C107": 1.97}, "bonded_neighbours_Å": {"O97": "H100 0.96, Al102 1.88, Ta76 2.13", "H100": "O97 0.96", "Al102": "O99 1.81, O97 1.88, C103 1.96, C107 1.97", "C107": "H110 1.09, H108 1.09, H109 1.10, Al102 1.97"}, "bader_charges_e": {"O97": -1.38, "H100": 0.61, "Al102": 2.47, "C107": -0.69}, "gap_eV": {"r²SCAN+rVV10": 2.51, "HSE06-D3(BJ)": 3.44}, "band_edges_from_the_vacuum_eV": {"r²SCAN+rVV10": {"highest_filled": -6.0, "lowest_empty": -3.49}, "HSE06-D3(BJ)": {"highest_filled": -6.6, "lowest_empty": -3.16}}, "dipole_e_Å": -0.06}, {"state": "the path's start", "is": "a minimum", "energy_eV": 0.04, "lengths_Å": {"H100–C107": 3.13, "O97–H100": 0.96, "Al102–C107": 1.96}}, {"state": "the saddle", "is": "a saddle", "energy_eV": 0.96, "lengths_Å": {"H100–C107": 1.48, "O97–H100": 1.21, "Al102–C107": 2.11}, "angles_deg": {"O97–H100–C107": 153, "Al102–C107–H100": 56}, "imaginary_wavenumber_per_cm": 1220, "bonded_neighbours_Å": {"O97": "H100 1.21, Al102 1.82, Ta76 1.99", "H100": "O97 1.21, Al102 1.77", "Al102": "O99 1.75, O97 1.82, H100 1.77, C103 1.95, C107 2.11", "C107": "H108 1.09, H110 1.09, H109 1.10, Al102 2.11"}, "bader_charges_e": {"O97": -1.37, "H100": 0.46, "Al102": 2.48, "C107": -0.64}, "gap_eV": {"r²SCAN+rVV10": 3.31, "HSE06-D3(BJ)": 4.23}, "dipole_e_Å": 0.39}, {"state": "the path's end", "is": "a minimum", "energy_eV": -0.3, "lengths_Å": {"H100–C107": 1.09, "O97–H100": 2.62, "Al102–C107": 2.85}, "bonded_neighbours_Å": {"O97": "Al102 1.71, Ta76 1.91", "H100": "C107 1.09", "Al102": "O97 1.71, O99 1.72, C103 1.93", "C107": "H108 1.09, H110 1.09, H100 1.09, H109 1.09"}, "bader_charges_e": {"O97": -1.41, "H100": 0.02, "Al102": 2.48, "C107": -0.04}, "gap_eV": {"r²SCAN+rVV10": 3.72, "HSE06-D3(BJ)": 4.81}, "dipole_e_Å": 0.54}, {"state": "the surface after the step", "is": "a minimum", "stiff_vibrations_per_cm": [1447, 1448, 3022, 3090, 3115], "bonded_neighbours_Å": {"O97": "Al102 1.70, Ta76 1.92", "Al102": "O97 1.70, O99 1.72, C103 1.93"}, "bader_charges_e": {"O97": -1.42, "Al102": 2.47}, "gap_eV": {"r²SCAN+rVV10": 3.72, "HSE06-D3(BJ)": 4.82}, "band_edges_from_the_vacuum_eV": {"r²SCAN+rVV10": {"highest_filled": -6.43, "lowest_empty": -2.71}, "HSE06-D3(BJ)": {"highest_filled": -7.19, "lowest_empty": -2.37}}, "dipole_e_Å": 0.49}, {"state": "the leaving gas", "is": "a molecule of CH₄", "lengths_Å": {"H100–C107": 1.09}, "bonded_neighbours_Å": {"H100": "C107 1.09", "C107": "H108 1.09, H110 1.09, H109 1.09, H100 1.09"}, "bader_charges_e": {"H100": 0.0, "C107": 0.02}, "homo_lumo_gap_eV": {"r²SCAN+rVV10": 9.74, "HSE06-D3(BJ)": 10.18}}]}, "structures": {"about": "Positions in Å of the reacting groups and the atoms that hold them, with the vacuum along +z. The slab is periodic in its plane, so two bonded atoms may be printed a cell apart. The minima and saddles are r²SCAN+rVV10's.", "the path's start": "Ta76 1.73 5.86 13.92; O97 2.39 5.21 15.83; O99 3.35 7.74 16.75; H100 2.01 4.35 16.06; Al102 2.96 6.11 17.39; C103 4.62 5.25 18.02; C107 1.38 6.13 18.56; H108 1.07 5.13 18.88; H109 1.55 6.71 19.47; H110 0.52 6.57 18.05", "the saddle": "Ta76 1.73 5.83 13.99; O97 2.32 5.28 15.82; O99 3.39 7.78 16.77; H100 1.58 5.40 16.76; Al102 3.13 6.11 17.21; C103 4.60 5.23 18.14; C107 1.26 5.83 18.14; H108 1.36 5.05 18.89; H109 1.35 6.81 18.64; H110 0.23 5.82 17.78", "the path's end": "Ta76 1.74 5.81 14.04; O97 2.35 5.30 15.78; O99 3.38 7.80 16.77; H100 0.53 5.68 17.63; Al102 2.99 6.15 17.11; C103 3.58 5.29 18.73; C107 0.38 6.63 18.15; H108 0.59 6.53 19.21; H109 0.98 7.43 17.71; H110 -0.66 6.91 18.00"}, "run_times": ["search for the lowest product with the learned potential PET-MAD and D3(BJ), 2 runs (110 to 115 atoms): 564 to 626 s each on 16 vCPUs (AMD EPYC, Intel Xeon).", "first guesses at the step's saddles with the learned potential PET-MAD and D3(BJ), 2 runs (110 to 115 atoms): 432 to 794 s each on 16 vCPUs (AMD EPYC).", "relaxations with a learned potential, and not DFT, 2 runs (105 to 110 atoms): 20 to 35 s each on one shared H100.", "checks of the proposed structures with the learned potential PET-MAD and D3(BJ), 3 runs (110 to 115 atoms): 56 to 285 s each on 8 vCPUs (AMD EPYC, Intel Xeon).", "r²SCAN+rVV10 relaxation in our DFT code, with the learned potential PET-MAD choosing the steps, 10 runs (102 to 110 atoms): 64 to 291 s each on 16 vCPUs (Intel Xeon).", "r²SCAN+rVV10 single point in our DFT code, with a search for lower electronic states, 14 runs (102 to 110 atoms): 89 to 327 s each on 16 vCPUs (AMD EPYC, AMD EPYC 9755, Intel Xeon).", "r²SCAN+rVV10 relaxation of a molecule in our DFT code, with the learned potential PET-MAD choosing the steps, 3 runs (5 to 13 atoms): 13 to 27 s each on 8 vCPUs (AMD EPYC).", "r²SCAN+rVV10 single point of a molecule in our DFT code, with a search for lower electronic states, 3 runs (5 to 13 atoms): 17 to 34 s each on 8 vCPUs (AMD EPYC, AMD EPYC 9755).", "search for the step's paths with the learned potential PET-MAD and D3(BJ) (110 atoms): 3,203 s on 16 vCPUs (AMD EPYC).", "searches for saddles and their ends with a learned potential, and not DFT, 3 runs (110 atoms): 25 to 245 s each on one shared H100.", "turning groups about their bonds, with no energies: 3 s on 4 vCPUs (AMD EPYC).", "r²SCAN+rVV10 search for saddles and their ends in our DFT code, with the learned potential PET-MAD choosing the steps (110 atoms): 2,272 s on 16 vCPUs (AMD EPYC).", "rev-vdW-DF2 single point in our DFT code, with a search for lower electronic states, 2 runs (105 to 110 atoms): 83 to 157 s each on 16 vCPUs (AMD EPYC 9755, Intel Xeon).", "RPBE single point in our DFT code, with a search for lower electronic states, 2 runs (105 to 110 atoms): 58 to 124 s each on 16 vCPUs (AMD EPYC 9755, Intel Xeon).", "HSE06-D3(BJ) single point in our DFT code, with a search for lower electronic states, 2 runs (105 to 110 atoms): 25 to 32 s each on one H100.", "ωB97M-V single point in our DFT code, with a search for lower electronic states, 2 runs (105 to 110 atoms): 42 to 49 s each on one H100.", "rev-vdW-DF2 single point of a molecule in our DFT code, with a search for lower electronic states (5 atoms): 20 s on 8 vCPUs (AMD EPYC).", "RPBE single point of a molecule in our DFT code, with a search for lower electronic states (5 atoms): 10 s on 8 vCPUs (AMD EPYC).", "HSE06-D3(BJ) single point of a molecule in our DFT code, with a search for lower electronic states (5 atoms): 23 s on 8 vCPUs (AMD EPYC).", "ωB97M-V single point of a molecule in our DFT code, with a search for lower electronic states (5 atoms): 46 s on 8 vCPUs (AMD EPYC).", "rev-vdW-DF2 single points on 3 structures in our DFT code, with a search for lower electronic states (110 atoms): 443 s on 16 vCPUs (Intel Xeon).", "RPBE single points on 3 structures in our DFT code, with a search for lower electronic states (110 atoms): 173 s on 16 vCPUs (AMD EPYC 9755).", "HSE06-D3(BJ) single points on 3 structures in our DFT code, with a search for lower electronic states (110 atoms): 55 s on one H100.", "ωB97M-V single points on 3 structures in our DFT code, with a search for lower electronic states (110 atoms): 124 s on one H100.", "r²SCAN+rVV10 force constants by finite differences in our DFT code, 4 runs (105 to 110 atoms): 1,282 to 1,761 s each on 16 vCPUs (AMD EPYC 9755, Intel Xeon).", "r²SCAN+rVV10 force constants by finite differences in our DFT code (5 atoms): 89 s on 8 vCPUs (AMD EPYC)."]}